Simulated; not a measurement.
{"formula": "RbKTe2", "space_group": "P-62m", "property": "orbital make-up of the electronic states", "method": {"name": "r²SCAN+rVV10, with Löwdin's projections of the states", "program": "our DFT code", "known_error": "In our tests on 61 crystals, our DFT code and VASP agreed within 0.05 eV on a centre and 1 point on a share nine times in ten, but another choice of orbitals often changes a share by 10 to 60% of itself, and typically moves a centre by 0.1 eV, or by 0.3 for an early metal's d and 0.7 for a metal's p."}, "notes": ["Our DFT code projects the states on free atoms' orbitals, made orthogonal by Löwdin's method, and our own script averages over energy, so counts and shares are approximate.", "A shell's centre is the mean energy of the middle 80% of its filled states, over all its element's atoms, and its marks are the means around their 10% and 90% points. Its count includes its share of the bonds, so a formally empty shell has one too.", "Energies are from the valence-band top, and states are counted down to −17 eV. A shell may have gaps between its marks, so its centre is a mean and needn't be a level. Weight in a distant band can pull a mark far out, and the centre too.", "The shares of the highest filled and the lowest empty state are means over any states that are degenerate with them. Those within 0.3 eV can differ, since a flatter band nearby can outweigh that state.", "The rest of the states lies in shells that aren't named, such as most elements' outer s, or in no orbital, as between the atoms. Most metals' empty p shells aren't projected on, so their neighbours' counts and shares take in part of that weight.", "These states are calculated without spin–orbit coupling, which would split Rb 4p and Te 5p.", "The remaining notes are on the crystal's structure and ground state.", "Without spin–orbit coupling, a narrow gap in r²SCAN+rVV10 of a compound of Sb, Te, Hg or Tl can be too wide as well as too narrow.", "With spin–orbit coupling a gap in r²SCAN+rVV10 is usually too narrow, so it needn't be nearer the real one than the gap without."], "values": {"filled_shells": {"Rb 4p": {"electrons_per_atom": 6.0, "centre_eV": -11.08, "lower_mark_eV": -11.4, "upper_mark_eV": -10.8}, "K 3p": {"electrons_per_atom": 6.0, "centre_eV": -14.0, "lower_mark_eV": -14.0, "upper_mark_eV": -14.0}, "Te 5s": {"electrons_per_atom": 1.8, "centre_eV": -10.18, "lower_mark_eV": -11.6, "upper_mark_eV": -8.7}, "Te 5p": {"electrons_per_atom": 4.8, "centre_eV": -1.55, "lower_mark_eV": -3.5, "upper_mark_eV": -0.3}}, "shares_within_0.3_eV_of_the_valence_band_top_percent": {"Te 5p": 97, "the rest": 3}, "shares_within_0.3_eV_of_the_conduction_band_bottom_percent": {"Te 5p": 83, "Te 5s": 10, "the rest": 8}, "shares_of_the_highest_filled_state_percent": {"Te 5p": 98, "the rest": 2}, "shares_of_the_lowest_empty_state_percent": {"Te 5p": 76, "Te 5s": 12, "the rest": 12}}, "structure": {"cell": {"a": 9.664, "c": 6.582}, "sites": [["Rb", "3f", 0.3484, 0, 0], ["K", "3g", 0.6805, 0, 0.5], ["Te", "2e", 0, 0, 0.2136], ["Te", "4h", "1/3", "2/3", 0.2877]], "relaxed_in": "r²SCAN+rVV10", "starting_structure": "a calculated one, made by putting other elements into a structure from the Materials Project or the Crystallography Open Database and relaxing it with the learned potential PET-OMat"}, "ground_state": {"method": "r²SCAN+rVV10", "program": "our DFT code", "energy_above_hull_meV_per_atom": 28, "magnetic_order": "none"}, "notes_on_the_results": {"notes": ["The highest energy at which Rb 4p holds most of the states is −10.64 eV, and the next band begins 1.15 eV above that. The highest energy at which K 3p holds most of the states is −13.94 eV, and the next band begins 2.20 eV above that."]}, "run_times": {"this_property": ["Our DFT code, r²SCAN+rVV10 single point with density of states (12 atoms, 80 k-points, 441-point k-mesh for the density of states): 41 s on 16 vCPUs (Intel Xeon)."]}}